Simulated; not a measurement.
{"formula": "YbFe2O4", "space_group": "C2/m", "property": "Raman spectrum", "method": {"name": "harmonic modes at Γ, from force constants by displacements in r²SCAN+U", "program": "The DFT code, with our own scripts for the modes and their symmetries", "known_error": "In our tests on 8 metals, half of 23 measured Raman lines were met within 2.1%, but three were 13 to 15% off."}, "notes": ["Only a few kinds of bond are examined in naming a mode's motion, so it may also stretch others.", "The lines' areas aren't calculated.", "Scattering by magnons is left out.", "The k-points can move a metal's low modes far: in our tests a denser mesh raised one by half in one metal, and made a large imaginary one real in another.", "The values leave out spin–orbit coupling.", "The remaining notes are on the crystal's structure and ground state.", "A real form can lie above another if it is made at high pressure or temperature. DFT can also misrank two forms, as r²SCAN puts rutile above anatase, and hcp Co above bcc.", "r²SCAN binds trivalent Yb too weakly, by about 0.6 eV for each Yb atom beyond its usual error, and divalent YbCl₂ by 0.4, in our tests against measurement. It also puts Yb's filled 4f levels too high, which narrows the gap of a compound of divalent Yb or closes it.", "r²SCAN+U can choose the wrong magnetic order, or give one to a crystal that really has none.", "With a U, an order of the d orbitals can distort a crystal far more than it really does."], "caution": "Some of these results are doubtful; see the notes after them.", "structure": {"cell": {"a": 5.996, "b": 3.456, "c": 8.594, "beta": 103.11}, "sites": [["Yb", "2a", 0, 0, 0], ["Fe", "4i", 0.2155, 0, 0.6432], ["O", "4i", 0.1293, 0, 0.3876], ["O", "4i", 0.2924, 0, 0.8727]], "relaxed_in": "r²SCAN+U (U = 2.5 eV on Fe)", "starting_structure": "a measured one from the Crystallography Open Database"}, "values": {"lines_allowed_by_symmetry": 9, "strongest_line_cm-1": null, "strongest_line_percent_of_area": null, "strongest_line_efficiency_1e-9_per_cm_per_sr": null, "total_efficiency_1e-9_per_cm_per_sr": null, "lines": [{"frequency_cm-1": 153, "symmetry": "Ag", "kinetic_energy_and_motion": "Fe 87%"}, {"frequency_cm-1": 155, "symmetry": "Bg", "kinetic_energy_and_motion": "Fe 90%"}, {"frequency_cm-1": 255, "symmetry": "Ag", "kinetic_energy_and_motion": "Fe 85%, O 15%"}, {"frequency_cm-1": 381, "symmetry": "Ag", "kinetic_energy_and_motion": "O 99%"}, {"frequency_cm-1": 384, "symmetry": "Bg", "kinetic_energy_and_motion": "O 99%"}, {"frequency_cm-1": 425, "symmetry": "Ag", "kinetic_energy_and_motion": "O 94%"}, {"frequency_cm-1": 457, "symmetry": "Bg", "kinetic_energy_and_motion": "O 91%; stretches Fe–O"}, {"frequency_cm-1": 497, "symmetry": "Ag", "kinetic_energy_and_motion": "O 88%; stretches Fe–O"}, {"frequency_cm-1": 597, "symmetry": "Ag", "kinetic_energy_and_motion": "O 91%; stretches Fe–O"}], "optical_modes_by_where_symmetry_allows_them": {"Raman": "6Ag + 3Bg", "infrared": "3Au + 6Bu"}}, "ground_state": {"method": "r²SCAN+U", "program": "dft", "energy_above_hull_meV_per_atom": 29, "magnetic_order": "ferrimagnetic", "kind_of_order_is_decided_in_this_method": false}, "notes_on_the_results": {"notes": ["In r²SCAN+U the crystal has no gap, so any laser would be in resonance.", "Its harmonic spectrum, by frozen waves, isn't settled, since shifts of the atoms by about 0.003 Å changed the energy or the moments by more than harmonic forces allow. So its stability isn't known, and the same may have spoilt the numbers here.", "The remaining notes are on the crystal's structure and ground state.", "The crystal's structure is within 0.1 Å of space group R-3m.", "The crystal's relaxation began in space group R-3m with 7 atoms in the primitive cell, and didn't keep that symmetry.", "Another structure of this formula, one from the Materials Project in space group P2/m, lies 10 meV per atom below the crystal.", "The lowest calculated mixture of competing phases rests on the fitted energy of Fe, with which that metal's compounds are usually off by 0.1 eV for each of its atoms, and seldom by over 0.3. Alloys and other metal-rich compounds of Fe are left out in r²SCAN+U, and one of them might lower the mixture.", "The magnetic order is undecided, since the lowest states are too close to rank with confidence.", "The crystal comes out as a metal with its U, which suits insulators: a U favours moments, and an order of charges or orbitals that would open a gap can be missed."]}, "run_times": {"this_property": ["r²SCAN+U finite-difference Γ-point phonons with their ground state, with its SCF unconverged (14 atoms, 540 k-points, spin-polarised): 2.3 min on 16 vCPUs (AMD EPYC).", "r²SCAN+U finite-difference Γ-point phonons with their ground state (14 atoms, 540 k-points, spin-polarised): 3.6 h on 16 vCPUs (Intel Xeon).", "Together these used 59 vCPU-hours."]}}